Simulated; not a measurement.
{"formula": "YScO2Te", "space_group": "P2_1/m", "property": "Raman spectrum", "method": {"name": "harmonic modes at Γ, from force constants, Born charges and Raman tensors by perturbation theory in r²SCAN, with Placzek's formula for a powder's areas at 532 nm and 300 K, off resonance", "program": "The DFT code, with our own scripts for the modes, their symmetries and their areas", "known_error": "In our tests on 40 insulators, half of 110 measured Raman lines were met within 1.4%, and nine in ten within 7%; the line of largest area was the one that is measured strongest in 8 of 10 crystals (whose spectra we took from memory), and no efficiency was set against a measured one."}, "notes": ["Strongest means of largest area. Widths aren't calculated, and a narrow line may stand taller.", "Only a few kinds of bond are examined in naming a mode's motion, so it may also stretch others.", "The values leave out spin–orbit coupling.", "The remaining notes are on the crystal's structure and ground state.", "The gap in r²SCAN is typically 20 to 30% too narrow, by our tests."], "caution": "Some of these results are doubtful; see the notes after them.", "structure": {"cell": {"a": 6.634, "b": 3.987, "c": 7.454, "beta": 108.28}, "sites": [["Y", "2e", 0.177, 0.25, 0.4276], ["Sc", "2e", 0.1423, 0.25, 0.9147], ["O", "2e", 0.982, 0.25, 0.6309], ["O", "2e", 0.9812, 0.25, 0.1092], ["Te", "2e", 0.5409, 0.25, 0.2455]], "relaxed_in": "r²SCAN", "starting_structure": "a calculated one from the Alexandria database"}, "values": {"lines_allowed_by_symmetry": 15, "strongest_line_cm-1": 93, "strongest_line_percent_of_area": 16, "strongest_line_efficiency_1e-9_per_cm_per_sr": 200, "total_efficiency_1e-9_per_cm_per_sr": 1200, "lines": [{"frequency_cm-1": 69, "symmetry": "Bg", "area_percent_of_strongest": 38, "kinetic_energy_and_motion": "Te 99%"}, {"frequency_cm-1": 93, "symmetry": "Ag", "area_percent_of_strongest": 100, "kinetic_energy_and_motion": "Te 73%, Y 17%"}, {"frequency_cm-1": 112, "symmetry": "Ag", "area_percent_of_strongest": 3, "kinetic_energy_and_motion": "Te 81%"}, {"frequency_cm-1": 146, "symmetry": "Ag", "area_percent_of_strongest": 82, "kinetic_energy_and_motion": "Y 54%, Te 39%"}, {"frequency_cm-1": 157, "symmetry": "Bg", "area_percent_of_strongest": 22, "kinetic_energy_and_motion": "Y 79%, Sc 16%"}, {"frequency_cm-1": 193, "symmetry": "Bg", "area_percent_of_strongest": 75, "kinetic_energy_and_motion": "Sc 83%, Y 17%"}, {"frequency_cm-1": 194, "symmetry": "Ag", "area_percent_of_strongest": 9, "kinetic_energy_and_motion": "Y 71%, Sc 22%"}, {"frequency_cm-1": 267, "symmetry": "Ag", "area_percent_of_strongest": 20, "kinetic_energy_and_motion": "Sc 48%, Y 28%, O 24%"}, {"frequency_cm-1": 307, "symmetry": "Ag", "area_percent_of_strongest": 49, "kinetic_energy_and_motion": "Sc 58%, O 29%"}, {"frequency_cm-1": 329, "symmetry": "Ag", "area_percent_of_strongest": 41, "kinetic_energy_and_motion": "O 58%, Sc 38%"}, {"frequency_cm-1": 379, "symmetry": "Ag", "area_percent_of_strongest": 45, "kinetic_energy_and_motion": "O 89%"}, {"frequency_cm-1": 459, "symmetry": "Bg", "area_percent_of_strongest": 3, "kinetic_energy_and_motion": "O 97%; stretches Sc–O"}, {"frequency_cm-1": 517, "symmetry": "Ag", "area_percent_of_strongest": 62, "kinetic_energy_and_motion": "O 99%; stretches Sc–O"}, {"frequency_cm-1": 533, "symmetry": "Ag", "area_percent_of_strongest": 41, "kinetic_energy_and_motion": "O 91%; stretches Sc–O"}, {"frequency_cm-1": 534, "symmetry": "Bg", "area_percent_of_strongest": 33, "kinetic_energy_and_motion": "O 99%; stretches Sc–O"}], "optical_modes_by_where_symmetry_allows_them": {"Raman": "10Ag + 5Bg", "infrared": "4Au + 8Bu"}, "mean_electronic_permittivity": 6.24}, "ground_state": {"method": "r²SCAN", "program": "dft", "energy_above_hull_meV_per_atom": 4, "magnetic_order": "none"}, "notes_on_the_results": {"notes": ["The line at 146 cm⁻¹ is 82% as strong as the strongest, so a small error could make them change places.", "In the vibration at 93 cm⁻¹, with the largest move of an atom taken as 0.1 Å, the first-order changes of length include −0.01 to +0.06 Å for Sc–Te (3.00 to 3.38 Å long, and changing most at 3.38) and −0.06 to 0.00 Å for Y–Te (3.12 to 3.25 Å long, and changing most at 3.12).", "With a least direct gap of only 2.39 eV in r²SCAN, the Raman strengths are rough, and in our test a gap of 1.2 eV gave ZnO the wrong strongest line. They grow fast as a gap narrows, so any error in the gap shows in them, and a laser of 2.33 eV that is near the real gap, or above it, gives other strengths, by resonance.", "A separate calculation of its harmonic spectrum, by frozen waves, found no imaginary mode at its own wavevectors."]}, "run_times": {"this_property": ["r²SCAN DFPT Γ-point phonons, permittivity and Born charges with their ground state (10 atoms, 80 k-points, further k-points of its own for the field's response): 71 s on 16 vCPUs (AMD EPYC).", "r²SCAN DFPT Raman tensors and χ⁽²⁾ with their ground state (10 atoms, 72 k-points, 462-point k-mesh for the density and further k-points of its own for the field's response): 1.9 min on 16 vCPUs (AMD EPYC).", "Together these used 50 vCPU-minutes."]}}